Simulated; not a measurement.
{"formula": "MnTl2SnPo4", "space_group": "I-42m", "property": "magnetic ground state among collinear orders", "method": {"name": "r²SCAN+rVV10", "program": "dft", "known_error": "On insulators without a U in our tests, it told rightly whether a magnet has a net moment or is an antiferromagnet in 124 of 135, missed measured ordered moments by 0.4 μB on average, and gave an order to 9 of 22 that really have none."}, "notes": ["The moments are spins alone, and a site's is that within a sphere whose radius is about 0.4 of its atom's shortest bond.", "The values with spin–orbit coupling rest on a further run, with no atom moved and the spins started along c. All the others leave it out.", "Nearly all the compounds of Po from which the hull is built are copies of like elements' compounds, so a missing competing phase is likelier than usual.", "The ground state's band edges weren't searched for again with spin–orbit coupling, so its gap with that may be too wide. The ground state's two gaps alone don't show whether spin–orbit coupling has inverted the bands.", "Without spin–orbit coupling, the gap in r²SCAN+rVV10 of a compound of Pb, Bi or Po can be far wider than the real one, as it is in PbTe and Bi₂Te₃.", "With spin–orbit coupling a gap in r²SCAN+rVV10 is usually too narrow, unless the bands are inverted, so it needn't be nearer the real one than the gap without."], "caution": "Some of these results are doubtful; see the notes after them.", "structure": {"cell": {"a": 8.683, "c": 7.166}, "sites": [["Mn", "2a", 0, 0, 0], ["Tl", "4c", 0, 0.5, 0], ["Sn", "2b", 0, 0, 0.5], ["Po", "8i", 0.1826, 0.1826, 0.2472]], "relaxed_in": "r²SCAN+rVV10", "starting_structure": "a calculated one, made by putting other elements into a structure from the Materials Project or the Crystallography Open Database, with its cell estimated from like compounds, by learned potentials and a fit to DFT's volumes"}, "values": {"magnetic_order": "antiferromagnetic", "kind_of_order_is_decided_in_this_method": true, "net_moment_μB_per_formula_unit": 0.0, "site_moments_μB": {"Mn": [4.44, -4.44]}, "with_spin_orbit": {"sizes_of_spin_moments_μB": {"Mn": 4.42}}, "without_it_on_the_same_k_points": {"sizes_of_spin_moments_μB": {"Mn": 4.44}}, "list_of_orders": [{"order": "the ground state's order (spins opposed in all of the Mn–Mn pairs at 7.11 Å and none at 7.17 Å)", "energy_meV_per_magnetic_atom": -18.6}, {"order": "spins opposed in half of the Mn–Mn pairs at 7.11 Å and all at 7.17 Å", "energy_meV_per_magnetic_atom": -15.3}, {"order": "spins opposed in half of the Mn–Mn pairs at 7.11 Å and none at 7.17 Å", "energy_meV_per_magnetic_atom": -12.0}, {"order": "parallel spins", "energy_meV_per_magnetic_atom": 0}]}, "ground_state": {"method": "r²SCAN+rVV10", "program": "dft", "energy_above_hull_meV_per_atom": 0}, "notes_on_the_results": {"notes": ["By their coarse meshes of k-points, the list's energies can be several meV off.", "Spins are opposed in all of the Mn–Mn pairs at 7.11 Å and in none at 7.17 Å. The spins form alternating (100) layers, 4.3 Å apart. With its spins parallel, the net moment is 5.00 μB per formula unit, which counts the spin outside the spheres too.", "This is the lowest state found from four collinear starts. The list's distances and energies, per Mn, are from rougher runs with fewer k-points, on the structure relaxed from parallel spins. With the two compared states relaxed and with the full k-points, this state lies 19.2 meV per Mn below parallel spins."]}}